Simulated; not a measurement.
{"formula": "Na2BeGe2O6", "space_group": "Fdd2", "property": "spin–orbit splittings at the band edges", "method": {"name": "r²SCAN with spin–orbit coupling", "program": "dft", "known_error": "In our tests on 11 semiconductors with no atom heavier than tellurium, r²SCAN's split-off energies were typically 5% under the measured ones (in Carrier and Wei, arXiv:cond-mat/0403409), while its gaps are usually too narrow, and its spin splittings have had only one test against measurement (Sakano et al., arXiv:1205.3005)."}, "notes": ["The bands, and so the gap, were made self-consistent with spin–orbit coupling, with no atom moved.", "The remaining notes are on the crystal's structure and ground state.", "The gap in r²SCAN is typically 20 to 30% too narrow, by our tests."], "structure": {"cell": {"a": 7.108, "b": 21.506, "c": 21.531}, "sites": [["Na", "8a", 0, 0, 0], ["Na", "8a", 0, 0, 0.3669], ["Na", "16b", 0.0108, 0.1721, 0.8849], ["Na", "16b", 0.0141, 0.1578, 0.5231], ["Be", "8a", 0, 0, 0.2248], ["Be", "16b", 0.0149, 0.1688, 0.6811], ["Ge", "8a", 0, 0, 0.513], ["Ge", "8a", 0, 0, 0.8586], ["Ge", "16b", 0.0056, 0.1849, 0.3719], ["Ge", "16b", 0.0122, 0.1488, 0.0307], ["O", "16b", 0.0301, 0.4042, 0.593], ["O", "16b", 0.0299, 0.4351, 0.3082], ["O", "16b", 0.047, 0.4328, 0.9719], ["O", "16b", 0.0475, 0.2648, 0.1497], ["O", "16b", 0.0496, 0.2591, 0.8126], ["O", "16b", 0.0616, 0.2287, 0.4365], ["O", "16b", 0.0667, 0.0551, 0.2731], ["O", "16b", 0.0702, 0.1167, 0.6267], ["O", "16b", 0.0749, 0.1055, 0.9668]], "relaxed_in": "r²SCAN", "starting_structure": "a calculated one from the Materials Project"}, "values": {"r²SCAN_gap_without_the_coupling_eV": 4.27, "r²SCAN_gap_with_the_coupling_eV": 4.27, "valence_top_at": "Γ", "conduction_bottom_at": "Γ", "valence_spin_splitting_meV": 0, "valence_spin_splitting_coefficient_α_eV_Å": "under 0.05", "conduction_spin_splitting_meV": 0, "conduction_spin_splitting_coefficient_α_eV_Å": "under 0.05"}, "ground_state": {"method": "r²SCAN", "program": "dft", "energy_above_hull_meV_per_atom": 0, "magnetic_order": "none"}, "notes_on_the_results": {"notes": ["Without the coupling, neither edge is a threefold level that lies clear of the other bands, so no split-off energy is given.", "Spins at the valence edge: the band's two branches lie within 1 meV of each other. Near Γ they have no splitting that is linear in k, or one with a coefficient under 0.05 eV Å.", "Spins at the conduction edge: the band's two branches lie within 1 meV of each other. Near Γ they have no splitting that is linear in k, or one with a coefficient under 0.05 eV Å."]}, "run_times": {"this_property": ["r²SCAN+SOC single point with band energies (66 atoms, 24 k-points, with a search for the band edges over many further k-points): 14 min on 16 vCPUs (Intel Xeon)."]}}